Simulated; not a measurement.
{"formula": "Pd2InSn", "space_group": "Imma", "property": "Bader charges", "method": {"name": "r²SCAN, with Bader's analysis of the density", "program": "our DFT code", "known_error": "In our tests on over 100 crystals, our DFT code's and VASP's mean charges of an element differed by 0.01 e in the median, and by about 0.3 e at most, in perchlorates, where our DFT code's match a calculation with all the electrons."}, "notes": ["A Bader charge is not an oxidation state: in a salt it's usually smaller, and in an alloy it also counts how the atoms share the space.", "Our own script averages the atoms' charges, and gives any maximum of the density on a bond between two like atoms of a non-metal or metalloid to those atoms.", "Electrons between the atoms, as in an electride, count as an atom's unless the density has a maximum there.", "The values leave out spin–orbit coupling."], "values": {"mean_charges_e": {"Pd": -0.54, "In": 0.58, "Sn": 0.51}, "mean_basin_volumes_Å3": {"Pd": 19.2, "In": 17.4, "Sn": 18.9}}, "structure": {"cell": {"a": 5.191, "b": 5.185, "c": 11.122}, "sites": [["Pd", "4e", 0, 0.25, 0.0783], ["Pd", "4e", 0, 0.25, 0.5795], ["In", "4e", 0, 0.25, 0.3337], ["Sn", "4e", 0, 0.25, 0.8365]], "relaxed_in": "r²SCAN", "starting_structure": "a calculated one from the Alexandria database"}, "ground_state": {"method": "r²SCAN", "program": "our DFT code", "energy_above_hull_meV_per_atom": 69, "magnetic_order": "none"}, "notes_on_the_results": {"notes": ["The remaining notes are on the crystal's structure and ground state.", "Another structure of this formula, one from Alexandria in space group P2_1/c, lies 45 meV per atom below the crystal."]}, "run_times": {"this_property": ["Our DFT code, r²SCAN single point with Bader charges (8 atoms, 600 k-points): 20 s on 4 vCPUs (AMD EPYC)."]}}